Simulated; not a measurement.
{"formula": "Cu4SnP10", "space_group": "R3m", "property": "thermal expansion", "method": {"name": "the quasi-harmonic approximation to first order (Grüneisen's relation), by finite displacements in r²SCAN", "program": "The DFT code for the forces and stresses, with our own scripts for the phonons and their sums", "known_error": "In our test of r²SCAN on 31 insulators without moments, mostly simple and all bonded in three dimensions, the mean coefficient near 300 K was typically 9% from the measured one, and nine in ten were within 20%, while the seven whose axes were compared, all uniaxial, were typically 1 × 10⁻⁶/K off along an axis and 4 at worst, which a crystal that expands more may exceed."}, "notes": ["The phonons are frozen waves at 2 special wavevectors, in supercells of up to 60 atoms, with the crystal pulled and pushed by up to 0.8%.", "The modes and the stiffness are kept as at 0 K, so above 300 K a real crystal's coefficient usually rises further than these do.", "The full quasi-harmonic approximation, which lets the crystal soften as it swells and here, as a simplification, takes each frequency as a straight line in the strain, tends to overshoot in insulators.", "The listed modes are at the volume of 0 K, and their Grüneisen parameters are for pressure from all sides. A single mode's is less sure than a group's, above all at a low frequency.", "Left out are defects, melting and other changes of phase, and any anharmonicity beyond the modes' shift with strain.", "A mean coefficient is over the directions, and at one temperature unless a range is named. The bulk moduli are Reuss's bound. Those at 0 and 300 K are the static lattice's at those temperatures' volumes, so they have only the softening that comes from swelling. The modes are grouped by frequency, and their Grüneisen parameters are weighted by heat capacity. Those, the thermal pressures and any compliances are at the volume of 0 K with zero-point motion, and the mean coefficient is the thermal pressure over three times the modulus there.", "Wavevectors q are in the reciprocal axes of the conventional cell.", "The values leave out spin–orbit coupling."], "values": {"mean_linear_expansion_at_300_K_1e-6_per_K": 9.6, "expansion_by_axis_at_300_K_1e-6_per_K": {"a": 9.1, "b": 9.1, "c": 10.5}, "thermal_pressure_by_axis_at_300_K_MPa_per_K": {"a": 1.7, "b": 1.7, "c": 2.3}, "compliances_at_0_K_per_TPa": {"S11 + S12": 6.11, "S13": -0.6, "S33": 5.53}, "mean_linear_expansion_by_temperature_1e-6_per_K": {"100 K": 5.2, "200 K": 8.2, "300 K": 9.6, "400 K": 10.2, "500 K": 10.5, "700 K": 10.8, "1000 K": 11.0, "1300 K": 11.0}, "mean_linear_expansion_from_300_to_1000_K_1e-6_per_K": 10.6, "fully_quasi_harmonic_expansion_at_300_K_1e-6_per_K": 10.0, "mean_gruneisen_parameter_at_300_K": 0.96, "mean_frequency_by_third_of_the_modes_cm-1": {"lowest": 103, "middle": 256, "highest": 439}, "gruneisen_parameter_by_third_of_the_modes": {"lowest": 1.2, "middle": 0.7, "highest": 0.9}, "part_of_mean_expansion_by_third_of_the_modes_1e-6_per_K": {"lowest": 4.6, "middle": 2.4, "highest": 2.5}, "thermal_pressure_at_300_K_MPa_per_K": 1.9, "zero_point_swelling_percent_of_volume": 0.6, "volume_at_300_K_Å3_per_atom": 18.31, "density_at_300_K_g_per_cm3": 4.13, "static_bulk_modulus_GPa": 66, "bulk_modulus_at_0_K_GPa": 65, "bulk_modulus_at_300_K_GPa": 64, "heat_capacity_at_constant_pressure_at_300_K_J_per_K_mol_atoms": 21.4, "specific_heat_at_300_K_J_per_g_K": 0.471, "calculated_wavevectors": [{"at": "q = (0, 1/2, 1/4)", "percent_of_zone": 75.0, "modes_as_cm-1_and_gruneisen_parameter": [[48, -3.5], [53, 2.2], [66, 5.9], [74, 1.8], [88, 3.1], [90, 0.8], [94, 0.7], [111, 0.8], [121, 0.4], [127, 0.7], [128, 0.8], [140, 0.8], [142, 0.6], [148, 1.0], [155, 1.3], [160, 0.1], [180, 0.34], [182, 0.37], [200, 0.68], [202, 0.92], [224, 0.96], [249, 0.43], [252, 0.6], [295, 0.83], [296, 0.88], [311, 1.02], [317, 0.77], [318, 0.93], [322, 0.9], [333, 0.95], [359, 0.8], [368, 0.66], [388, 0.51], [397, 1.01], [404, 0.99], [411, 0.94], [417, 0.88], [456, 0.99], [464, 0.98], [467, 1.16], [476, 1.05], [480, 1.05], [487, 1.07], [490, 0.93], [497, 1.0]]}, {"at": "q = (0, 0, 3/4)", "percent_of_zone": 25.0, "modes_as_cm-1_and_gruneisen_parameter": [[43, 2.1], [43, 2.1], [64, 2.6], [65, 4.4], [65, 4.4], [89, 1.3], [92, -0.1], [92, -0.1], [105, 0.6], [116, 1.6], [119, 0.3], [119, 0.3], [130, 0.8], [130, 0.8], [146, 0.8], [147, -0.4], [159, 0.0], [159, 0.0], [206, 0.69], [206, 0.69], [229, 0.95], [259, 0.64], [259, 0.64], [296, 0.87], [296, 0.87], [312, 1.09], [321, 0.91], [321, 0.91], [336, 0.99], [337, 0.85], [365, 0.72], [365, 0.72], [407, 1.0], [413, 0.43], [416, 0.95], [416, 0.95], [434, 0.85], [461, 1.2], [464, 1.03], [464, 1.03], [476, 1.02], [476, 1.02], [490, 1.04], [490, 1.04], [497, 0.89]]}]}, "structure": {"cell": {"a": 7.276, "c": 17.762}, "sites": [["Cu", "3a", 0, 0, 0], ["Cu", "9b", 0.1632, 0.8368, 0.2067], ["Sn", "3a", 0, 0, 0.4279], ["P", "3a", 0, 0, 0.873], ["P", "9b", 0.1631, 0.8369, 0.832], ["P", "9b", 0.1647, 0.8353, 0.7092], ["P", "9b", 0.1713, 0.8287, 0.3326]], "relaxed_in": "r²SCAN", "starting_structure": "a calculated one from the Materials Project"}, "ground_state": {"method": "r²SCAN", "program": "dft", "energy_above_hull_meV_per_atom": 0, "magnetic_order": "none"}, "notes_on_the_results": {"notes": ["As a check, a set that samples the zone more coarsely (one special wavevector, in a supercell of 30 atoms) gives a mean coefficient of 9.8 × 10⁻⁶/K and a mean Grüneisen parameter of 0.98, both at 300 K. Along an axis the two sets' coefficients differ by up to 0.3 × 10⁻⁶/K. Both sets were chosen by the learned potentials PET-MAD and PET-OMat, which give 7.9 and 14.4 × 10⁻⁶/K for the mean coefficient at 300 K, on structures that the potentials relaxed and DFT didn't.", "In the coarser set of wavevectors, the Grüneisen parameters of the groups of modes differ by up to 0.06, and their mean frequencies by up to 5%.", "Modes with a negative Grüneisen parameter cancel 7% of what the rest adds to the mean coefficient. In the coarser set that share is 8%.", "In DFT the crystal has no imaginary mode at the wavevectors that were calculated for these numbers, near the volume that zero-point motion gives it. It is stable throughout the zone in the learned potentials PET-MAD and PET-OMat, on structures that the potentials relaxed and DFT didn't.", "A separate calculation of its harmonic spectrum, by frozen waves, found no imaginary mode at its own wavevectors.", "The remaining notes are on the crystal's structure and ground state.", "At its size, the gap in r²SCAN is typically 20 to 40% too narrow, by our tests, and can be under half the real one."]}, "run_times": {"this_property": ["The learned potential PET-OMAD, relaxation, and quasi-harmonic phonons in supercells (15-atom unit cell): 94 s on 4 vCPUs (AMD EPYC).", "The learned potential PET-MAD, relaxation, and quasi-harmonic phonons in supercells (15-atom unit cell): 2.2 min on 4 vCPUs (AMD EPYC).", "The learned potential PET-OMat, relaxation, and quasi-harmonic phonons in supercells (15-atom unit cell): 97 s on 4 vCPUs (AMD EPYC).", "r²SCAN single point (15 atoms, 6×6×6 k-mesh): 37 s on 4 vCPUs (AMD EPYC).", "r²SCAN single point, 29 runs (15 atoms, 6×6×6 k-mesh): 35 to 51 s each on 4 vCPUs (Intel Xeon), summing to 20 min.", "r²SCAN single point, 252 runs: from 25 s (30 atoms, 96 k-points) to 4.0 min (60 atoms, 60 k-points) on 16 vCPUs, summing to 8.1 h.", "Together these used 131 vCPU-hours."]}}